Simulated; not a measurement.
{"formula": "Ti2MnCo9", "space_group": "R3m", "property": "plasma frequency and Fermi velocity", "method": {"name": "r²SCAN", "program": "The DFT code and BoltzTraP2 26.3.1", "known_error": "In our tests on 28 metals, its plasma frequencies missed the measured ones by 13% in the median and were mostly too high, most of all in the magnets Fe and FeSn, at 1.7 and 2.6 times the measured."}, "notes": ["BoltzTraP2 interpolated the bands from 512 irreducible k-points. The sums over the Fermi surface are at 300 K, without spin–orbit coupling. The plasma frequency is Drude's, unscreened. All electrons are taken to have one mean free path λ, which isn't calculated. Correlations that make electrons heavier are left out.", "These are the figures of the magnetic order that is given, and can change much with that order.", "The remaining notes are on the crystal's structure and ground state.", "r²SCAN puts the magnetic metals Cr, Fe and Co too low in energy beside many of their compounds, so one that has been made can seem unstable, most of all where that element is among its competing phases.", "r²SCAN can give a metal moments that are too large, or that the real one lacks, and can choose the wrong order."], "structure": {"cell": {"a": 5.061, "c": 18.969}, "sites": [["Ti", "3a", 0, 0, 0], ["Ti", "3a", 0, 0, 0.2322], ["Mn", "3a", 0, 0, 0.4374], ["Co", "9b", 0.1632, 0.8368, 0.5549], ["Co", "9b", 0.1646, 0.8354, 0.7828], ["Co", "9b", 0.174, 0.826, 0.3339]], "relaxed_in": "r²SCAN", "starting_structure": "a calculated one, made by putting other elements into a structure from the Materials Project or the Crystallography Open Database and relaxing it with the learned potential PET-OMat"}, "values": {"plasma_frequency_eV": 2.89, "rms_fermi_velocity_1e5_m_per_s": 2.58, "resistivity_times_mean_free_path_1e-16_ohm_m2": 19.4, "lowest_plasma_frequency_eV": 2.42, "highest_plasma_frequency_eV": 3.1, "resistivity_times_mean_free_path_along_best_axis_1e-16_ohm_m2": 17.1, "resistivity_times_mean_free_path_along_worst_axis_1e-16_ohm_m2": 26.4, "spin_polarisation_of_current_percent": 44}, "ground_state": {"method": "r²SCAN", "program": "dft", "energy_above_hull_meV_per_atom": 152, "magnetic_order": "ferrimagnetic"}, "notes_on_the_results": {"notes": ["The plasma frequency is 3.10 eV in the ab plane and 2.42 along c, with a root mean square of 2.89.", "The resistivity times λ is 17.1 × 10⁻¹⁶ Ω m² in the ab plane and 26.4 along c, with a harmonic mean of 19.4.", "The mean plasma frequency is 2.45 eV for the majority spin and 1.53 eV for the minority spin, which add in squares. In these sums the two spins have 0.24 and 0.32 states per eV and atom, with root-mean-square velocities of 3.36 and 1.80 × 10⁵ m/s. With one relaxation time, the current's spin polarisation is 44%, in favour of the majority spin."]}, "run_times": {"this_property": ["r²SCAN single point with band energies, 6 runs (12 atoms, 700 k-points, spin-polarised): from 60 s (bands at 72 k-points) to 2.5 min (bands at 320 k-points) on 16 vCPUs (Intel Xeon), summing to 9.3 min.", "BoltzTraP2, band interpolation and Boltzmann transport, 3 runs (12 atoms, 17 bands): from 7 s (72 irreducible k-points) to 9 s (512 irreducible k-points) on 4 vCPUs (Intel Xeon), summing to 25 s.", "Together these used 2.5 vCPU-hours."]}}